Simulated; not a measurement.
{"formula": "Na2ScInSe4", "space_group": "P2/m", "property": "effective masses", "method": {"name": "r²SCAN without spin–orbit coupling or phonons, as the bare bands' conductivity masses, averaged over each edge's carriers at 300 K", "program": "The DFT code and BoltzTraP2 26.3.1", "known_error": "In our tests against HSE06 with spin–orbit coupling, r²SCAN's mean masses were 8% off for the electrons of 12 semiconductors and 13% off for the holes of nine, which were mostly too light."}, "notes": ["A carrier's mass is the harmonic mean over directions.", "The distance to the next band is the least at one k-point, among the states within 0.1 eV of the edge.", "Spin–orbit coupling on its heavy atoms can change the masses markedly.", "Coordinates of k are in the reciprocal axes of the conventional cell."], "caution": "Some of these results are doubtful; see the notes after them.", "values": {"electron_mass_mₑ": 0.4, "electron_masses_by_direction_mₑ": {"along a": 0.22, "along b": 0.4, "normal to the ab plane": 1.7}, "electron_density_of_states_mass_mₑ": 0.5, "effective_density_of_conduction_states_at_300_K_per_cm3": 9e+18, "conduction_bottom_at": "zone-boundary point k = (0.5, 0.5, −0.5)", "distance_to_the_next_conduction_band_eV": 1.34, "hole_mass_mₑ": 0.84, "hole_masses_by_direction_mₑ": {"along b": 0.36, "at 3° from a": 1.9, "at 3° from the normal to the ab plane": 4.5}, "hole_density_of_states_mass_mₑ": 3.8, "effective_density_of_valence_states_at_300_K_per_cm3": 1.9e+20, "valence_top_at": "near k = (0.26, 0, 0.07)", "distance_to_the_next_valence_band_eV": 0.01}, "structure": {"cell": {"a": 6.898, "b": 3.955, "c": 7.301, "beta": 108.6}, "sites": [["Na", "1a", 0, 0, 0], ["Na", "1e", 0.5, 0.5, 0], ["Sc", "1f", 0, 0.5, 0.5], ["In", "1g", 0.5, 0, 0.5], ["Se", "2m", 0.234, 0, 0.7219], ["Se", "2n", 0.2583, 0.5, 0.2795]], "relaxed_in": "r²SCAN", "starting_structure": "a calculated one from the Alexandria database"}, "ground_state": {"method": "r²SCAN", "program": "dft", "energy_above_hull_meV_per_atom": 17, "magnetic_order": "none"}, "notes_on_the_results": {"notes": ["The valence band comes within 0.02 eV of its top at Γ too.", "HSE06 puts the valence top at zone-boundary point k = (0.5, 0, 0), so the holes' masses may differ from these.", "The remaining notes are on the crystal's structure and ground state.", "At its size, the gap in r²SCAN is typically 20 to 40% too narrow, by our tests, and can be under half the real one."]}, "run_times": {"this_property": ["r²SCAN single point with band energies, 2 runs (8 atoms, 54 k-points): 6 s (bands at 1 k-point) and 18 s (bands at 84 k-points) on 4 vCPUs.", "r²SCAN single point with band energies, 4 runs (8 atoms, 54 k-points): from 5 s (bands at 287 k-points) to 8 s (bands at 258 k-points) on 16 vCPUs, summing to 24 s.", "BoltzTraP2, band interpolation and Boltzmann transport (8 atoms, 6 bands, 589 irreducible k-points): 8 s on 4 vCPUs (AMD EPYC).", "Together these used 8.5 vCPU-minutes."]}}